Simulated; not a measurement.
{"formula": "C12H11IN2O", "space_group": "P-1", "property": "band gap", "method": {"name": "HSE06, without phonons or spin–orbit coupling, but for the values that name the coupling", "program": "dft", "known_error": ""}, "notes": ["HSE06's band edges were sought on its k-mesh, at points where the ground state's bands lie at or near their edges, and where its own levels pointed to a narrower gap. So a place that symmetry doesn't fix is usually taken from those bands, and is only rough.", "The change that spin–orbit coupling makes to the gap is from HSE06 made self-consistent with it.", "Coordinates of k are in the reciprocal axes of the conventional cell."], "values": {"band_gap_eV": 3.95, "gap_type": "indirect", "valence_top_at": "zone-boundary point k = (0.5, 0, 0.5)", "conduction_bottom_at": "zone-boundary point k = (0.5, 0.5, 0)", "least_direct_gap_eV": 4.04, "least_direct_gap_at": "near k = (0.46, 0.14, 0.01)", "band_gap_with_spin_orbit_eV": 3.94, "least_direct_gap_with_spin_orbit_eV": 4.04}, "structure": {"cell": {"a": 7.099, "b": 7.24, "c": 11.892, "alpha": 75.07, "beta": 74.7, "gamma": 76.98}, "sites": [["C", "2i", 0.0326, 0.2499, 0.4146], ["C", "2i", 0.0546, 0.2336, 0.5281], ["C", "2i", 0.1177, 0.7672, 0.3686], ["C", "2i", 0.1754, 0.3009, 0.1944], ["C", "2i", 0.1986, 0.2695, 0.3196], ["C", "2i", 0.2526, 0.0319, 0.7433], ["C", "2i", 0.2749, 0.2046, 0.6607], ["C", "2i", 0.2838, 0.0159, 0.8561], ["C", "2i", 0.3345, 0.3552, 0.6875], ["C", "2i", 0.3431, 0.164, 0.8856], ["C", "2i", 0.3705, 0.3332, 0.7998], ["C", "2i", 0.4075, 0.2319, 0.4472], ["H", "2i", 0.0426, 0.4062, 0.1795], ["H", "2i", 0.1129, 0.7459, 0.5993], ["H", "2i", 0.1042, 0.9012, 0.3014], ["H", "2i", 0.1271, 0.6497, 0.3241], ["H", "2i", 0.2175, 0.9126, 0.718], ["H", "2i", 0.3071, 0.3472, 0.1317], ["H", "2i", 0.2532, 0.7511, 0.3992], ["H", "2i", 0.1569, 0.1658, 0.1763], ["H", "2i", 0.3558, 0.4871, 0.6209], ["H", "2i", 0.3679, 0.1489, 0.9737], ["H", "2i", 0.4199, 0.4495, 0.8203], ["O", "2i", 0.4276, 0.7895, 0.5314], ["N", "2i", 0.2397, 0.2259, 0.5441], ["N", "2i", 0.3772, 0.2647, 0.335], ["I", "2i", 0.2346, 0.7622, 0.9855]], "relaxed_in": "r²SCAN+rVV10", "starting_structure": "a measured one from the Crystallography Open Database"}, "ground_state": {"method": "r²SCAN+rVV10", "program": "dft", "energy_above_hull_meV_per_atom": 231, "band_gap_eV": 3.18, "band_gap_with_spin_orbit_eV": 3.17, "magnetic_order": "none"}, "notes_on_the_results": {"notes": ["The remaining notes are on the crystal's structure and ground state.", "Its volume ends 8% smaller than in the measured structure from which it began. The calculation leaves out thermal and zero-point expansion."]}, "run_times": {"this_property": ["HSE06 single point with band energies (54 atoms, 18 k-points, bands at 7 k-points): 35 s on 32 vCPUs (Intel Xeon).", "HSE06 single point with band energies (54 atoms, 12 k-points, bands at 3 k-points): 40 s on 16 vCPUs (Intel Xeon).", "HSE06+SOC single point with band energies (54 atoms, 12 k-points, bands at 3 k-points): 4.5 min on 32 vCPUs (Intel Xeon).", "Together these used 2.9 vCPU-hours."]}}